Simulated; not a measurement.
{"step": "cyclo[CH(CH2CH3)CH2CH2CH2CH2]* → cyclo[C(CH2CH3)CH2CH2CH2CH2]* + H*", "face": "Ni(111)", "about": "Part of a network of reactions for the thermal atomic layer deposition of Ni on itself. The slab was cut from the crystal at rev-vdW-DF2's lattice (a = 3.497 Å), and is 6.1 Å thick, with its lowest 50% of atoms held. It's a magnet in rev-vdW-DF2, with up to 0.7 μB on an atom, and the learned potentials that proposed its structures take no spin. In rev-vdW-DF2's tests of this slab with Cl, CO and an adatom, a finer k-mesh than the energies' moved an energy of adsorption by up to 0.01 eV (0.8%), a wider cell (where the site was the same) by 0.007 eV (0.4%), and more held layers by 0.01 eV (0.6%), where the percentages are of those energies' mean size. r²SCAN+rVV10 makes the clean slab a stronger magnet than rev-vdW-DF2 does (0.81 μB an atom against 0.65), and can stand apart on it: counted from CH₄ and H₂, it puts a C atom 0.48 eV higher, against at most 0.13 on the pure metals without spin.", "method": "Plane-wave PAW DFT in our DFT code. rev-vdW-DF2 made the structures and vibrations, from starts that learned potentials proposed, and r²SCAN+rVV10, optB88-vdW and RPBE are single points on those structures. optB88-vdW is close kin to rev-vdW-DF2, so their agreement shows little, and RPBE has no dispersion, so it binds large fragments too weakly. A star marks what is adsorbed. Each fragment is alone in its cell on a clean face, where a film that grows is crowded and rough. Energies are electronic, with no zero-point energy unless they say so. The slab is Ni64, with its lowest 32 atoms held, in a cell of 0.85 nm² by 25 Å, with a dipole correction. Its k-mesh is 2×2 shifted for structures and 3×3 shifted for energies, which are extrapolated from a Gaussian smearing of 0.2 eV. Each energy had a search for lower electronic states. rev-vdW-DF2's also tested for a magnet, and the other methods have spin only where it found one. Wavenumbers are with the slab held still, so by the reduced mass the stretch of a bond to one of its atoms is too low, by up to about half where that atom is much the lighter. Reactants and products are each at their lowest found, and apart, from runs that aren't among those timed here. Free molecules and solids were relaxed in rev-vdW-DF2 too, in cells and meshes of their own, and each method has one cutoff for them and the slab. Atoms count as bonded within 1.22 times the sum of their covalent radii plus 0.1 Å, and hollows of different stacking aren't told apart.", "search": "The learned potential PET-MAD began 18 scans and 40 guesses with the bonds half made, and refined the lowest, which it also tried at 24 other places. Another learned potential climbed from 32 copies of the lowest tops. DFT tried 4 of the lowest paths, and a lower one may exist. Moves between sites and conformers are taken to be faster than the step. One calculator jumped between all these structures, which is the likely cause of any warning on its trajectory's energy.", "known_errors": ["Against 15 barriers of small molecules on Ru, Rh, Ir and NiAl, derived from measurements (three are those of functionals that match molecular beams, one of them RPBE), the mean absolute error was 0.41 eV (46% of the mean size) in rev-vdW-DF2, 0.50 (55%) in r²SCAN+rVV10, 0.35 (39%) in optB88-vdW and 0.16 (18%) in RPBE. On average rev-vdW-DF2 put the 7 from the gas 0.56 eV (77%) too low, the 5 splittings on the surface 0.29 eV (31%) too low and the 3 recombinations 0.28 eV (22%) too high. In rev-vdW-DF2, 29 differences between them of over 0.2 eV (0.87 on average) were 58% off, and 86% had the right sign. So rev-vdW-DF2 missed our pass mark (0.2 eV and 25%, with differences under 50% off and 85% right in sign). RPBE met it. Trends between faces are barely tested. No measured case had a halogen, a precursor or a large ligand, or was on Mo or a silicide.", "A random 162 steps were searched again on PET-MAD alone, about three times as hard and from another seed. In rev-vdW-DF2 its top was over 0.1 eV lower (about 14% of a typical barrier) in 24, and that much higher in 11. Only 10 of the lower ones were converged saddles that lead to the products, and those were at most 0.5 eV lower.", "As a test of the program alone, VASP made r²SCAN+rVV10 single points on the same structures for 1099 steps of smaller fragments without spin. Its barriers differed from our DFT code's by a mean 0.004 eV (0.6% of their mean size), and by at most 0.03."], "outcome": "The top is a saddle that was converged on DFT's forces, with a negative curvature along its mode. DFT relaxations from its two sides gave the structures before and after it. Those could stop at 0.05 eV/Å, so either may be a shelf and no true minimum.", "top_above_the_reactants_eV": {"rev-vdW-DF2": 1.01, "r²SCAN+rVV10": 1.11, "optB88-vdW": 1.11, "RPBE": 1.42, "range": "0.41 eV, 35% of their mean size (0.10 eV without RPBE)"}, "top_above_the_free_molecule_eV": {"rev-vdW-DF2": 0.27, "r²SCAN+rVV10": 0.22, "optB88-vdW": 0.23, "RPBE": 1.85, "range": "1.63 eV, 254% of their mean size (0.05 eV without RPBE)", "signs": "agree"}, "reaction_energy_eV": {"rev-vdW-DF2": 0.45, "r²SCAN+rVV10": 0.5, "optB88-vdW": 0.55, "RPBE": 0.88, "range": "0.43 eV, 72% of their mean size (0.10 eV without RPBE)", "signs": "agree"}, "rates": {"about": "By transition-state theory, at kT/h over the highest in free energy of the top and the two sides, with no tunnelling, diffusion or count of equivalent paths. Where two fragments meet, a constant is per site, and is to be multiplied by both coverages. The adsorbate's atoms vibrate harmonically on a rigid slab, with imaginary modes and those under 50 cm⁻¹ raised to that, which understates the entropy of what is loosely bound.", "°C": [200, 300, 400], "forward": {"rev-vdW-DF2_zero_point_change_to_the_top_eV": -0.18, "rev-vdW-DF2_prefactor_over_the_top_at_300_°C_per_s": "1.3e+12", "log10_rate_constant_per_s": {"rev-vdW-DF2": [3.2, 4.9, 6.0], "r²SCAN+rVV10": [2.2, 4.0, 5.3], "optB88-vdW": [2.1, 3.9, 5.2], "RPBE": [-1.1, 1.2, 2.9], "range": [4.3, 3.7, 3.1], "range_without_RPBE": [1.1, 1.0, 0.8]}}, "backward": {"rev-vdW-DF2_zero_point_change_to_the_top_eV": -0.04, "rev-vdW-DF2_prefactor_over_the_top_at_300_°C_per_s": "1.7e+13", "log10_rate_constant_per_s": {"rev-vdW-DF2": [7.6, 8.6, 9.4], "r²SCAN+rVV10": [7.1, 8.2, 9.0], "optB88-vdW": [7.5, 8.5, 9.3], "RPBE": [7.7, 8.8, 9.5], "range": [0.6, 0.6, 0.5], "range_without_RPBE": [0.5, 0.4, 0.4]}}, "from_the_gas": {"about": "Of an ideal gas that is trapped at every collision, and then either leaves or takes this step, on 15 sites a nm².", "collisions_per_site_and_s_at_10_Pa": [8100.0, 7400.0, 6800.0], "log10_chance_per_collision": {"rev-vdW-DF2": [-5.7, -5.4, -5.2], "r²SCAN+rVV10": [-5.1, -4.9, -4.7], "optB88-vdW": [-5.2, -5.0, -4.8], "RPBE": [-22.5, -19.3, -16.9], "range": [17.4, 14.4, 12.2], "range_without_RPBE": [0.6, 0.5, 0.5]}}}, "in_rev-vdW-DF2": {"apart": {"cyclo[CH(CH2CH3)CH2CH2CH2CH2]*": "no bond to the slab", "cyclo[C(CH2CH3)CH2CH2CH2CH2]*": "C to 1 Ni", "H*": "H to 3 Ni"}, "along_the_path": {"before": {"eV_against_the_top_on_the_structures_mesh": -0.99, "parting_C8–H9_Å": 1.13, "bonded": "no bond to the slab"}, "top": {"eV_against_the_top_on_the_structures_mesh": 0.0, "parting_C8–H9_Å": 1.65, "bonded": "C to 1 Ni; H to 1 Ni"}, "after": {"eV_against_the_top_on_the_structures_mesh": -0.37, "parting_C8–H9_Å": 2.5, "bonded": "C to 1 Ni; H to 3 Ni; H to 1 Ni"}}, "at_the_top": {"bonds_to_the_slab_Å": {"C8–Ni(s)": [2.27], "H9–Ni(s)": [1.56]}, "own_bonds_Å": {"C1–C5": 1.52, "C5–C8": 1.53, "C8–C10": 1.55, "C10–C13": 1.53, "C13–C16": 1.53, "C8–C19": 1.54, "C16–C19": 1.54}, "bader_charge_e": -0.1, "bader_charges_e": {"C1": 0.01, "C5": 0.05, "C8": -0.1, "C10": 0.03, "C13": 0.03, "C16": 0.04, "C19": 0.01}, "work_function_eV": {"clean": 5.33, "with_it": 4.16}, "d_band_centre_of_the_bonded_atoms_when_clean_eV": -1.46, "moment_of_the_cell_μB": {"clean": 41.45, "with_it": 40.72}, "largest_move_of_a_slab_atom_Å": 0.25, "wavenumbers_cm-1": "817i 55 59 67 73 118 132 148 173 225 261 288 373 423 531 575 600 691 745 806 834 863 902 919 936 979 1002 1010 1022 1062 1108 1115 1159 1168 1212 1222 1241 1268 1278 1295 1300 1338 1356 1395 1410 1411 1419 1431 1438 1638 2578 2799 2807 2859 2892 2896 2924 2926 2970 2974 2987 2987 3012", "structure_Å": "C1 0.00 0.00 3.19; H2 -0.44 -0.17 2.19; H3 -0.56 0.84 3.64; H4 -0.20 -0.90 3.79; C5 1.48 0.33 3.11; H6 1.63 1.28 2.56; H7 1.87 0.51 4.13; C8 2.39 -0.75 2.51; H9 1.46 -1.07 1.20; C10 2.18 -2.15 3.12; H11 1.72 -2.02 4.12; H12 1.51 -2.80 2.54; C13 3.58 -2.74 3.30; H14 3.96 -3.13 2.33; H15 3.62 -3.57 4.02; C16 4.41 -1.52 3.70; H17 4.19 -1.25 4.75; H18 5.49 -1.66 3.61; C19 3.89 -0.42 2.75; H20 4.51 -0.50 1.83; H21 4.03 0.61 3.10; Ni(s) 2.61 -0.59 0.25"}}, "notes": ["In RPBE the reactant lies above the free molecule at this structure, so that method's rates here mean little.", "No barrier was sought between the gas and its adsorbed state."], "run_times": ["a search for a fragment's poses with the learned potential PET-MAD (85 atoms): 798 s on 16 vCPUs (AMD EPYC).", "a search for a step's saddles with the learned potential PET-MAD (85 atoms): 1,263 s on 16 vCPUs (Intel Xeon).", "rev-vdW-DF2 search for a saddle and its ends in our DFT code, with the learned potential PET-MAD choosing the steps, 2 runs (85 atoms): 1,008 to 1,076 s each on 16 vCPUs (AMD EPYC, Intel Xeon).", "rev-vdW-DF2 relaxation of a slab in our DFT code (64 atoms): 78 s on 16 vCPUs (AMD EPYC).", "rev-vdW-DF2 single point on a slab in our DFT code, with a search for lower electronic states, 3 runs (64 to 85 atoms): 123 to 237 s each on 16 vCPUs (AMD EPYC, Intel Xeon).", "r²SCAN+rVV10 single point on a slab in our DFT code, with a search for lower electronic states, 2 runs (64 to 85 atoms): 467 to 859 s each on 16 vCPUs (AMD EPYC).", "optB88-vdW single point on a slab in our DFT code, with a search for lower electronic states, 2 runs (64 to 85 atoms): 194 to 463 s each on 16 vCPUs (AMD EPYC, Intel Xeon).", "RPBE single point on a slab in our DFT code, with a search for lower electronic states, 2 runs (64 to 85 atoms): 150 to 187 s each on 16 vCPUs (AMD EPYC, Intel Xeon).", "searches for saddles and their ends with a learned potential, and not DFT (85 atoms): 18 s on one shared H100.", "rev-vdW-DF2 force constants of an adsorbate by finite differences in our DFT code, 4 runs (85 atoms): 686 to 2,581 s each on 16 vCPUs (AMD EPYC, Intel Xeon)."]}